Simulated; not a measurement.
{"formula": "Ca2CuZn", "space_group": "R3m", "property": "optical response and colour of a metal", "method": {"name": "r²SCAN+rVV10", "program": "dft", "known_error": "In our tests on 21 metals, its reflectance near 633 nm missed the measured one by 4 percentage points in the median, but by 19 to 28 in copper, TiN and AuAl₂, and in an earlier test by 38 in VN."}, "notes": ["The spectrum is that of independent particles, without local fields or spin–orbit coupling. The free electrons' damping isn't calculated, but taken as 0.1 eV. The transitions between bands are smeared by 0.1 eV, and their lifetimes, which would smooth peaks and dips, are left out.", "A reflectance is a flat surface's at normal incidence, and the colour is that of its mirror reflection in daylight. They and ε are means over polarisations. The film is free-standing and has that mean ε, and the sunlight is AM1.5G. The sphere is far smaller than the wavelength, and a value for a range is a mean over photon energy.", "r²SCAN+rVV10 puts the filled d bands of Cu too high, so any transitions from them begin too low, in a true metal by some tenths of an eV. Local fields would change ε most for light polarised perpendicular to its layers.", "The lowest plasmon is taken as the first energy at which ε₁ rises through zero with an ε₂ under 2, or under 5 if that zero is sharp. The strongest peak of energy loss can lie far higher. Over 8 eV ε₁ often grazes zero, so the plasmon can be many eV wide, and another zero could have counted. Its energy hasn't been tested against measurement."], "caution": "The crystal's structure or ground state is in some doubt; see the notes after the results.", "values": {"unscreened_plasma_energy_of_free_electrons_eV": 5.18, "least_unscreened_plasma_energy_over_polarisations_eV": 4.88, "polarisation_of_plasmon_and_onset": "none, as they are those of the mean ε", "lowest_plasmon_eV": 10.1, "interband_onset_eV": null, "reflectance_percent": {"450 nm": 66, "550 nm": 72, "633 nm": 76, "650 nm": 77}, "permittivity_at_633_nm": {"ε1": -11, "ε2": 5.2}, "interband_ε2": {"0.5 eV": 70, "0.75 eV": 20, "1 eV": 11, "1.25 eV": 15, "1.5 eV": 11, "2 eV": 4.6, "3 eV": 2.3, "5 eV": 2.6}, "plasmonic_quality_−ε1/ε2_at_633_nm": 2.1, "colour_CIELAB": {"L*": 88, "a*": 2, "b*": 5, "C*": 5}, "sunlight_absorbed_by_an_opaque_piece_percent": 23, "daylight_through_a_10_nm_film_percent": 57, "width_of_hyperbolic_range_eV": 0.0, "absorption_of_a_small_sphere_in_water_um2_per_um3": {"400 to 700 nm": 54, "700 to 1350 nm": 4.7}, "mean_interband_ε2_from_800_to_2500_nm": 20}, "structure": {"cell": {"a": 4.213, "c": 21.351}, "sites": [["Ca", "3a", 0, 0, 0], ["Ca", "3a", 0, 0, 0.1776], ["Cu", "3a", 0, 0, 0.4217], ["Zn", "3a", 0, 0, 0.7556]], "relaxed_in": "r²SCAN+rVV10", "starting_structure": "a calculated one from the Alexandria database"}, "ground_state": {"method": "r²SCAN+rVV10", "program": "dft", "energy_above_hull_meV_per_atom": 20, "magnetic_order": "none"}, "notes_on_the_results": {"notes": ["The free electrons' plasma energy is 5.18 eV (5.3 across c and 4.9 along c). The mean ε₁ first rises through zero at 4.95 eV, but with an ε₂ of 2.6 that is too damped to count as a plasmon. With such a loss a zero counts only if its width is under a fifth of its energy, and this one's width is 2.78 eV. The lowest zero that is sharp, or has little loss, is the plasmon at 10.10 eV.", "Up to 8 eV, the mean ε₂ of the transitions between bands has a local peak of 3.3 at 5.5 eV. It is already over 1 at 0.3 eV, the lowest energy that is looked at, so no onset is given. A clear window, in which it stays under 1 just above the plasmon, is looked for only where the plasmon lies under 5 eV.", "At 633 nm, by axis, ε is −14 + 5.9i across c and −4.3 + 3.8i along c. Depending on the polarisation, it reflects 83% across c and 60% along c, a contrast of 23 points.", "Between 0.5 and 5 eV, a small sphere of it in water absorbs with its most prominent peak at 3.00 eV, where its cross-section for each volume is 152 μm² per μm³ and ε is −3.6 + 1.7i for the polarisation that absorbs most. The sphere's plasmon needs ε₁ near −3.5 and a small ε₂.", "From 4.70 eV to 5.51 eV, ε₁ is negative for one polarisation and positive for another, and that is the widest of several such stretches. But to count as hyperbolic it has to be larger in size than ε₂ in both, and no such range is 0.05 eV wide. Within that stretch it comes nearest at 5.36 eV, where ε is −0.52 + 2.9i across c and 0.70 + 3.8i along c.", "The remaining notes are on the crystal's structure and ground state.", "Another structure of this formula, one from OQMD in space group Amm2, lies 14 meV per atom below the crystal."]}, "run_times": {"this_property": ["r²SCAN+rVV10 single point with independent-particle optics (4 atoms, 500 k-points, 68 bands, k·p interpolation between the k-points): 32 s on 4 vCPUs (AMD EPYC)."]}}